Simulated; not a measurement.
{"formula": "La2Co3Ni", "space_group": "R-3m", "property": "plasma frequency and Fermi velocity", "method": {"name": "r²SCAN", "program": "The DFT code and BoltzTraP2 26.3.1", "known_error": "In our tests on 28 metals, its plasma frequencies missed the measured ones by 13% in the median and were mostly too high, most of all in the magnets Fe and FeSn, at 1.7 and 2.6 times the measured."}, "notes": ["BoltzTraP2 interpolated the bands from 290 irreducible k-points. The sums over the Fermi surface are at 300 K, without spin–orbit coupling. The plasma frequency is Drude's, unscreened. All electrons are taken to have one mean free path λ, which isn't calculated. Correlations that make electrons heavier are left out.", "These are the figures of the magnetic order that is given, and can change much with that order.", "The remaining notes are on the crystal's structure and ground state.", "r²SCAN puts the magnetic metals Cr, Fe and Co too low in energy beside many of their compounds, so one that has been made can seem unstable, most of all where that element is among its competing phases.", "r²SCAN can give a metal moments that are too large, or that the real one lacks, and can choose the wrong order."], "values": {"plasma_frequency_eV": 2.47, "rms_fermi_velocity_1e5_m_per_s": 2.73, "resistivity_times_mean_free_path_1e-16_ohm_m2": 23.4, "lowest_plasma_frequency_eV": 2.37, "highest_plasma_frequency_eV": 2.67, "resistivity_times_mean_free_path_along_best_axis_1e-16_ohm_m2": 19.7, "resistivity_times_mean_free_path_along_worst_axis_1e-16_ohm_m2": 25.7}, "structure": {"cell": {"a": 5.001, "c": 13.966}, "sites": [["La", "6c", 0, 0, 0.382], ["Co", "9d", 0.5, 0, 0.5], ["Ni", "3a", 0, 0, 0]], "relaxed_in": "r²SCAN", "starting_structure": "a guess, made by putting other elements into another crystal's structure, and relaxing or resizing it with learned potentials"}, "ground_state": {"method": "r²SCAN", "program": "dft", "energy_above_hull_meV_per_atom": 63, "magnetic_order": "antiferromagnetic"}, "notes_on_the_results": {"notes": ["The plasma frequency is 2.37 eV in the ab plane and 2.67 along c, with a root mean square of 2.47. On their own k-mesh, these sums have 0.53 states per eV and atom at the Fermi level.", "The resistivity times λ is 25.7 × 10⁻¹⁶ Ω m² in the ab plane and 19.7 along c, with a harmonic mean of 23.4."]}, "run_times": {"this_property": ["r²SCAN single point with band energies, 5 runs (12 atoms, 500 k-points, spin-polarised): from 29 s (bands at 50 k-points) to 64 s (bands at 320 k-points) on 16 vCPUs (AMD EPYC), summing to 3.5 min.", "BoltzTraP2, band interpolation and Boltzmann transport, 3 runs (12 atoms): from 4 s (16 bands, 50 irreducible k-points) to 5 s (16 bands, 290 irreducible k-points) on 4 vCPUs (Intel Xeon), summing to 13 s.", "Together these used 56 vCPU-minutes."]}}